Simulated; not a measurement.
{"formula": "Ti2Ge3Si", "space_group": "Pmma", "property": "optical response and colour of a metal", "method": {"name": "r²SCAN", "program": "dft", "known_error": "In our tests on 21 metals, its reflectance near 633 nm missed the measured one by 4 percentage points in the median, but by 19 to 28 in copper, TiN and AuAl₂, and in an earlier test by 38 in VN."}, "notes": ["The spectrum is that of independent particles, without local fields or spin–orbit coupling. The free electrons' damping isn't calculated, but taken as 0.1 eV. The transitions between bands are smeared by 0.1 eV, and their lifetimes, which would smooth peaks and dips, are left out.", "A reflectance is a flat surface's at normal incidence, and the colour is that of its mirror reflection in daylight. They and ε are means over polarisations. The film is free-standing and has that mean ε, and the sunlight is AM1.5G. The sphere is far smaller than the wavelength, and a value for a range is a mean over photon energy.", "The lowest plasmon is taken as the first energy at which ε₁ rises through zero with an ε₂ under 2, or under 5 if that zero is sharp. The strongest peak of energy loss can lie far higher. Over 8 eV ε₁ often grazes zero, so the plasmon can be many eV wide, and another zero could have counted. Its energy hasn't been tested against measurement."], "values": {"unscreened_plasma_energy_of_free_electrons_eV": 2.97, "least_unscreened_plasma_energy_over_polarisations_eV": 1.89, "polarisation_of_plasmon_and_onset": "along a", "lowest_plasmon_eV": 18.5, "interband_onset_eV": null, "reflectance_percent": {"450 nm": 53, "550 nm": 52, "633 nm": 53, "650 nm": 53}, "permittivity_at_633_nm": {"ε1": 13, "ε2": 26}, "interband_ε2": {"0.5 eV": 43, "0.75 eV": 32, "1 eV": 25, "1.25 eV": 25, "1.5 eV": 24, "2 eV": 26, "3 eV": 24, "5 eV": 19}, "colour_CIELAB": {"L*": 77, "a*": 1, "b*": -1, "C*": 1}, "sunlight_absorbed_by_an_opaque_piece_percent": 46, "daylight_through_a_10_nm_film_percent": 17, "width_of_hyperbolic_range_eV": 0.0, "absorption_of_a_small_sphere_in_water_um2_per_um3": {"400 to 700 nm": 8.4, "700 to 1350 nm": 3.7}, "mean_interband_ε2_from_800_to_2500_nm": 29}, "structure": {"cell": {"a": 3.639, "b": 3.61, "c": 14.252}, "sites": [["Ti", "2e", 0.25, 0, 0.1079], ["Ti", "2f", 0.25, 0.5, 0.6076], ["Ge", "2e", 0.25, 0, 0.4379], ["Ge", "2e", 0.25, 0, 0.7497], ["Ge", "2f", 0.25, 0.5, 0.9379], ["Si", "2f", 0.25, 0.5, 0.2499]], "relaxed_in": "r²SCAN", "starting_structure": "an ordered model of a disordered alloy, made by putting other elements into a structure from the Materials Project or the Crystallography Open Database and relaxing it with the learned potential PET-OMat"}, "ground_state": {"method": "r²SCAN", "program": "dft", "energy_above_hull_meV_per_atom": 54, "magnetic_order": "none"}, "notes_on_the_results": {"notes": ["The free electrons' plasma energy is 2.97 eV (3.5 along a, 3.3 along b and 1.9 along c). The plasmon is given for light polarised along a, where the crystal conducts best. That polarisation's ε₁ first rises through zero at 0.63 eV, but with an ε₂ of 34 that is too damped to count as a plasmon. The lowest zero that is sharp, or has little loss, is the plasmon at 18.50 eV.", "For light polarised along a, the ε₂ of the transitions between bands is already over 1 at 0.3 eV, the lowest energy that is looked at, so no onset is given. A clear window, in which it stays under 1 just above the plasmon, is looked for only where the plasmon lies under 5 eV.", "At 633 nm, depending on the polarisation, it reflects 50% along a, 53% along b and 56% along c, a contrast of 6 points.", "The absorption of a small sphere of it in water has no strong, clear peak between 0.5 and 5 eV, but rises to 28 μm² per μm³ by 5 eV. The sphere's plasmon needs ε₁ near −3.5 and a small ε₂.", "From 3.01 eV to 4.96 eV, ε₁ is negative for one polarisation and positive for another, and that is the widest of several such stretches. But to count as hyperbolic it has to be larger in size than ε₂ in both, and no such range is 0.05 eV wide. Within that stretch it comes nearest at 4.80 eV, where ε is −5.7 + 19i along a, −2.8 + 16i along b and 3.3 + 20i along c."]}, "run_times": {"this_property": ["r²SCAN single point with independent-particle optics (12 atoms, 324 k-points, 77 empty bands): 38 min on 4 vCPUs (AMD EPYC)."]}}